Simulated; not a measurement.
{"formula": "Rb2S", "space_group": "Pnma", "property": "infrared spectrum", "method": {"name": "r²SCAN+rVV10, from the harmonic vibrations at Γ and the Born charges, with the response to a field in r²SCAN", "program": "dft", "known_error": "In our tests of r²SCAN on 200 measured infrared and Raman lines of 41 crystals, half of the frequencies were within 1.6% and nine in ten within 7%, soft ones worst, but no intensity was compared with a measurement."}, "notes": ["By symmetry, the optical modes are 6Ag + 3B1g + 6B2g + 3B3g, seen in Raman spectra alone; 5B1u + 2B2u + 5B3u, seen in infrared spectra alone; and 3Au, seen in neither.", "Only a few kinds of bond are examined in naming a mode's motion, so it may also stretch others.", "The lines are at their harmonic, transverse frequencies. Stability away from Γ wasn't calculated. Intensities are areas, averaged over directions and for a mole of the formula as it's written. A relative one has the largest as 100, and is null where symmetry forbids the line. Brackets give the direction of the field that is absorbed. Only the main shares of the kinetic energy are given.", "The remaining notes are on the crystal's structure and ground state.", "The gap in r²SCAN+rVV10 is typically 20 to 30% too narrow, by our tests."], "caution": "Some of these results are doubtful; see the notes after them.", "values": {"infrared_active_lines": 12, "strongest_line_cm-1": 153, "its_intensity_km_per_mol": 148, "total_intensity_km_per_mol": 490, "highest_polar_longitudinal_frequency_cm-1": 229, "lines": [{"frequency_cm-1": 34, "symmetry": "Au", "relative_intensity": null, "raman_active": false, "kinetic_energy": "Rb 84%, S 16%"}, {"frequency_cm-1": 47, "symmetry": "B3u (∥ a)", "relative_intensity": 2, "raman_active": false, "kinetic_energy": "Rb 96%"}, {"frequency_cm-1": 47, "symmetry": "B1u (∥ c)", "relative_intensity": 2, "raman_active": false, "kinetic_energy": "Rb 93%"}, {"frequency_cm-1": 48, "symmetry": "Ag", "relative_intensity": null, "raman_active": true, "kinetic_energy": "Rb 90%"}, {"frequency_cm-1": 53, "symmetry": "B3g", "relative_intensity": null, "raman_active": true, "kinetic_energy": "Rb 88%"}, {"frequency_cm-1": 55, "symmetry": "B1g", "relative_intensity": null, "raman_active": true, "kinetic_energy": "Rb 96%"}, {"frequency_cm-1": 58, "symmetry": "Ag", "relative_intensity": null, "raman_active": true, "kinetic_energy": "Rb 99%"}, {"frequency_cm-1": 64, "symmetry": "B2g", "relative_intensity": null, "raman_active": true, "kinetic_energy": "Rb 100%"}, {"frequency_cm-1": 64, "symmetry": "Au", "relative_intensity": null, "raman_active": false, "kinetic_energy": "Rb 95%"}, {"frequency_cm-1": 69, "symmetry": "Ag", "relative_intensity": null, "raman_active": true, "kinetic_energy": "Rb 89%"}, {"frequency_cm-1": 69, "symmetry": "B1g", "relative_intensity": null, "raman_active": true, "kinetic_energy": "Rb 78%, S 22%"}, {"frequency_cm-1": 70, "symmetry": "B3g", "relative_intensity": null, "raman_active": true, "kinetic_energy": "Rb 90%"}, {"frequency_cm-1": 74, "symmetry": "B2u (∥ b)", "relative_intensity": 10, "raman_active": false, "kinetic_energy": "Rb 94%"}, {"frequency_cm-1": 77, "symmetry": "B3u (∥ a)", "relative_intensity": 1, "raman_active": false, "kinetic_energy": "Rb 99%"}, {"frequency_cm-1": 78, "symmetry": "B2g", "relative_intensity": null, "raman_active": true, "kinetic_energy": "Rb 98%"}, {"frequency_cm-1": 79, "symmetry": "B1u (∥ c)", "relative_intensity": 8, "raman_active": false, "kinetic_energy": "Rb 92%"}, {"frequency_cm-1": 85, "symmetry": "B2g", "relative_intensity": null, "raman_active": true, "kinetic_energy": "Rb 99%"}, {"frequency_cm-1": 89, "symmetry": "Ag", "relative_intensity": null, "raman_active": true, "kinetic_energy": "Rb 95%"}, {"frequency_cm-1": 96, "symmetry": "B1u (∥ c)", "relative_intensity": 0, "raman_active": false, "kinetic_energy": "Rb 100%"}, {"frequency_cm-1": 100, "symmetry": "B2g", "relative_intensity": null, "raman_active": true, "kinetic_energy": "Rb 97%"}, {"frequency_cm-1": 103, "symmetry": "B3u (∥ a)", "relative_intensity": 0, "raman_active": false, "kinetic_energy": "Rb 98%"}, {"frequency_cm-1": 130, "symmetry": "B3u (∥ a)", "relative_intensity": 99, "raman_active": false, "kinetic_energy": "S 82%, Rb 18%", "motion": "stretches Rb–S"}, {"frequency_cm-1": 134, "symmetry": "Ag", "relative_intensity": null, "raman_active": true, "kinetic_energy": "S 89%", "motion": "stretches Rb–S"}, {"frequency_cm-1": 140, "symmetry": "B1u (∥ c)", "relative_intensity": 23, "raman_active": false, "kinetic_energy": "S 88%", "motion": "stretches Rb–S"}, {"frequency_cm-1": 153, "symmetry": "B2u (∥ b)", "relative_intensity": 100, "raman_active": false, "kinetic_energy": "S 79%, Rb 21%", "motion": "stretches Rb–S"}, {"frequency_cm-1": 153, "symmetry": "B1g", "relative_intensity": null, "raman_active": true, "kinetic_energy": "S 74%, Rb 26%", "motion": "stretches Rb–S"}, {"frequency_cm-1": 153, "symmetry": "Au", "relative_intensity": null, "raman_active": false, "kinetic_energy": "S 78%, Rb 22%", "motion": "stretches Rb–S"}, {"frequency_cm-1": 155, "symmetry": "B3g", "relative_intensity": null, "raman_active": true, "kinetic_energy": "S 78%, Rb 22%", "motion": "stretches Rb–S"}, {"frequency_cm-1": 165, "symmetry": "B2g", "relative_intensity": null, "raman_active": true, "kinetic_energy": "S 98%", "motion": "stretches Rb–S"}, {"frequency_cm-1": 176, "symmetry": "B1u (∥ c)", "relative_intensity": 78, "raman_active": false, "kinetic_energy": "S 80%, Rb 20%", "motion": "stretches Rb–S"}, {"frequency_cm-1": 179, "symmetry": "Ag", "relative_intensity": null, "raman_active": true, "kinetic_energy": "S 84%, Rb 16%", "motion": "stretches Rb–S"}, {"frequency_cm-1": 199, "symmetry": "B2g", "relative_intensity": null, "raman_active": true, "kinetic_energy": "S 97%", "motion": "stretches Rb–S"}, {"frequency_cm-1": 200, "symmetry": "B3u (∥ a)", "relative_intensity": 7, "raman_active": false, "kinetic_energy": "S 95%", "motion": "stretches Rb–S"}]}, "structure": {"cell": {"a": 8.141, "b": 5.066, "c": 9.916}, "sites": [["Rb", "4c", 0.0254, 0.25, 0.1759], ["Rb", "4c", 0.1501, 0.25, 0.5743], ["S", "4c", 0.2473, 0.25, 0.889]], "relaxed_in": "r²SCAN+rVV10", "starting_structure": "a calculated one from the Materials Project"}, "ground_state": {"method": "r²SCAN+rVV10", "program": "dft", "energy_above_hull_meV_per_atom": 0, "magnetic_order": "none"}, "notes_on_the_results": {"notes": ["The second strongest line, at 130 cm⁻¹, is 99% as strong as the strongest, so a small error could make them change places.", "The Born charges, as means over directions and each element's atoms, are 1.06 for Rb and −2.12 for S."]}, "run_times": {"this_property": ["r²SCAN+rVV10 finite-difference Γ-point phonons with their ground state (12 atoms, 54 k-points): 43 s on 16 vCPUs (AMD EPYC).", "r²SCAN DFPT permittivity and Born charges with their ground state (12 atoms, 54 k-points, further k-points of its own for the field's response): 78 s on 4 vCPUs (AMD EPYC).", "Together these used 17 vCPU-minutes."]}}